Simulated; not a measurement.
{"material": "amorphous SiO₂/largely crystalline HfO₂ with an oxide layer of 50% Nb and 50% W", "family": "dipole layers between amorphous silica and largely crystalline hafnia", "design": {"dopant": "W", "codopant": "Nb", "share": 50}, "added_cations_1e14_per_cm2": {"Nb": 3.63, "W": 3.63}, "method": "Learned potentials made this structure. NEP89 quenched the two films, and PET-MAD relaxed them, and then, with every mass set to 25 u, melted the middle of the stack at 5000 K, held it at 3200 K for 4.5 ps, cooled it to 1400 K in 9 ps and then to 100 K, and relaxed it. r²SCAN at 500 eV (PAW, Γ point, dipole correction) then relaxed it for up to 12 steps, towards 0.12 eV/Å. Atoms tagged 0 stayed where the potentials put them, and those tagged 2 moved as one body. The undoped stacks' and crystalline oxides' values were calculated beforehand in the DFT code, with the same PAW files. A threshold shift is the vacuum step of a blank, which is the same stack with a layer of HfO₂, less this stack's.", "check_against_measurements": "This method missed its check: for six elements, differences between mean shifts were 0.32 V off, where 0.25 was allowed and predicting no change gives 0.44. That supports a large change's direction, and not its size. The other quantities are unchecked. No measured shift was compared for Nb. No measured shift was compared for W.", "limits": "There is no silicon channel, gate metal or fixed charge, and the layer was put at the interface by hand. The potentials have no explicit long-range electrostatics. PET-MAD's energies favour large dipoles more than r²SCAN's do, so it probably exaggerates differences between layers. The slab's free faces can set its gap. The melt's height is fixed by an assumed volume for each oxide, which the added thickness mostly repeats.", "note": "This is one small glass. Its step scatters from glass to glass by 0.6 to 1.2 V, depending on the layer, so only the mean of many is a prediction. A state's shares are as the DFT code divides it among the atoms, and another division would give other shares.", "zero_of_the_shifts": "The blank only adds HfO₂ to HfO₂, which should shift nothing, yet its vacuum step lies 0.26 ± 0.05 V from that of the stack with no layer, for an unknown cause. So the zero of these shifts is unsure by about that much, and those from the blank were mostly more negative than the measured ones. This layer's mean shift is negative from the blank and positive from the stack with no layer, so the calculation doesn't show which way it moves a threshold.", "threshold_shift_of_all_cells_V": {"mean": -0.251, "standard_error": 0.067, "cells": 125, "mean_from_the_stack_with_no_layer": 0.015}, "r2SCAN": {"vacuum_step_hafnia_less_silica_eV": -1.368, "slab_gap_eV": 3.078, "highest_filled_state_shares": {"O": 0.95, "Si": 0.0, "Hf": 0.05, "W": 0.0, "Nb": 0.0}, "lowest_empty_state_shares": {"O": 0.38, "Si": 0.01, "Hf": 0.03, "W": 0.5, "Nb": 0.07}, "threshold_shift_V": 0.092, "largest_force_left_eV_per_angstrom": 0.107, "dopants": {"Nb": {"effective_coordination_number": 4.31, "oxygen_bond_angstrom": 1.893, "share_of_its_oxygens_on_Si": 0.26, "share_of_its_oxygens_on_Hf": 0.53}, "W": {"effective_coordination_number": 4.49, "oxygen_bond_angstrom": 1.831, "share_of_its_oxygens_on_Si": 0.25, "share_of_its_oxygens_on_Hf": 0.5}}, "Si_O_Si_bridges": 43, "oxygens_on_one_Si": 10, "O_O_bonds": 0}, "structure_from_the_learned_potentials": {"cell_angstrom": [10.5, 10.5, 30.0], "elements": "O O O O O O Si O Si Si Si O O O O O Si Si Si O O O O O O Si Si Si O O O Si O O O O Si O O O O Si O O O O Si Si O O Si Si O O Si O O O O O Si Si Si Si O O O Si O O O Si O O Hf O O Hf Hf Hf O O O Hf O O O O Hf O O O Hf O O Hf O O O O Hf O Hf O O Hf O O O O O O Hf Hf Hf O Hf Hf O O O Hf Hf O Hf O O O Hf O Hf O O O O O O O O Hf Hf O O Hf O W O Nb W Nb Nb O O O O O O O O O W W O O O O O O O O O O O Nb", "tags": "010001100100101110101101100111011110100001101111011100001100000110101010222211121121122122122121222111221222211122111111122211121211212121222211111111111111111111111111111111", "positions_angstrom": [[2.609, 7.785, 8.097], [7.434, 5.022, 10.889], [5.663, 5.964, 8.314], [4.306, 8.141, 6.148], [8.296, 1.01, 5.985], [9.468, 6.378, 11.661], [8.813, 0.947, 11.563], [8.242, 5.737, 7.309], [5.286, 4.387, 8.248], [0.141, 8.094, 14.13], [10.488, 8.053, 6.262], [6.395, 3.799, 7.238], [3.305, 3.281, 11.407], [2.153, 3.563, 5.528], [5.289, 3.767, 9.721], [1.358, 9.887, 9.095], [2.326, 4.61, 11.344], [8.825, 5.439, 5.822], [1.295, 8.271, 8.905], [3.838, 4.085, 7.586], [4.562, 1.293, 9.803], [2.988, 6.085, 11.54], [0.274, 1.742, 5.818], [8.033, 2.238, 10.957], [5.499, 9.39, 12.728], [6.728, 1.001, 6.315], [0.624, 3.317, 6.063], [3.952, 9.726, 13.041], [7.946, 7.063, 9.442], [9.758, 0.193, 10.511], [6.477, 1.127, 7.943], [5.62, 0.293, 9.079], [1.211, 4.523, 12.515], [6.45, 9.986, 10.231], [5.503, 2.379, 12.051], [6.797, 8.0, 7.333], [0.568, 3.539, 9.219], [1.538, 8.068, 5.745], [9.853, 0.628, 8.013], [2.889, 5.972, 6.073], [6.051, 10.086, 5.892], [2.152, 7.468, 11.772], [0.965, 1.996, 9.574], [4.785, 4.361, 5.169], [3.609, 0.742, 12.779], [1.666, 4.532, 9.868], [4.682, 2.643, 10.693], [0.278, 0.555, 9.314], [9.567, 6.902, 5.524], [9.641, 3.912, 9.897], [6.728, 9.328, 11.704], [8.029, 6.58, 10.977], [9.976, 4.324, 5.493], [4.895, 9.647, 8.213], [7.15, 6.618, 8.126], [6.222, 2.207, 5.332], [2.805, 4.265, 16.256], [1.276, 7.689, 10.419], [7.487, 4.775, 5.059], [0.604, 3.731, 7.617], [3.409, 4.463, 6.052], [5.507, 8.925, 6.895], [6.265, 3.812, 5.618], [8.503, 3.804, 11.064], [3.084, 8.724, 12.098], [0.049, 7.833, 7.914], [9.779, 1.441, 12.79], [2.859, 7.511, 6.513], [1.208, 7.283, 13.135], [9.984, 9.557, 5.914], [7.872, 10.344, 12.295], [9.77, 0.587, 6.406], [8.884, 3.618, 22.926], [1.891, 8.869, 22.933], [7.135, 10.282, 23.412], [3.635, 1.223, 24.941], [0.159, 6.323, 17.597], [2.064, 2.247, 16.275], [0.357, 6.226, 19.664], [5.386, 2.37, 24.514], [0.401, 1.041, 15.469], [3.636, 9.938, 21.115], [3.64, 8.914, 24.892], [1.826, 3.57, 20.861], [5.695, 8.775, 16.365], [1.888, 6.147, 23.124], [7.137, 6.473, 24.936], [7.154, 4.627, 21.06], [7.136, 5.032, 23.41], [1.887, 3.619, 22.929], [7.177, 9.208, 19.114], [5.389, 3.616, 22.928], [3.636, 10.282, 23.415], [8.308, 1.767, 20.028], [8.886, 8.867, 22.93], [3.76, 6.109, 19.867], [0.138, 6.473, 24.938], [5.385, 0.895, 23.126], [7.137, 1.224, 24.936], [3.457, 2.589, 17.901], [7.429, 9.45, 17.132], [0.519, 8.254, 19.159], [8.885, 2.37, 24.511], [3.638, 3.665, 24.886], [3.694, 9.36, 14.656], [1.889, 7.618, 24.516], [1.887, 0.897, 23.125], [0.136, 1.225, 24.939], [3.638, 6.471, 24.937], [7.204, 10.12, 21.356], [0.22, 4.97, 21.333], [2.87, 8.087, 16.979], [0.136, 10.284, 23.414], [3.637, 5.032, 23.41], [9.86, 4.472, 17.019], [5.491, 7.292, 20.313], [5.198, 3.02, 20.843], [3.574, 0.872, 19.059], [9.385, 9.946, 18.069], [0.314, 2.39, 20.728], [8.948, 6.988, 20.208], [5.387, 7.619, 24.512], [1.887, 2.37, 24.514], [0.136, 8.915, 24.889], [5.562, 9.447, 20.456], [3.737, 4.762, 21.354], [5.456, 1.197, 20.043], [8.886, 0.894, 23.124], [1.698, 9.237, 20.654], [5.385, 8.867, 22.927], [8.783, 10.376, 20.08], [4.954, 4.17, 19.24], [5.387, 6.144, 23.121], [4.523, 9.653, 18.525], [7.134, 8.916, 24.886], [2.036, 4.917, 19.338], [7.137, 3.666, 24.888], [0.563, 3.013, 17.259], [0.134, 3.666, 24.885], [0.136, 5.034, 23.411], [8.887, 7.619, 24.515], [8.887, 6.146, 23.124], [10.445, 10.045, 21.233], [9.138, 3.409, 20.717], [8.214, 1.909, 14.746], [4.181, 4.322, 17.391], [10.197, 4.634, 15.01], [10.151, 5.334, 13.268], [9.585, 0.562, 14.431], [7.25, 6.301, 19.951], [10.262, 8.288, 17.353], [4.43, 4.214, 13.745], [5.59, 3.941, 16.406], [3.336, 2.271, 20.677], [9.494, 6.989, 14.195], [10.341, 9.56, 13.517], [1.816, 0.137, 19.286], [5.381, 1.869, 14.85], [7.191, 7.772, 11.722], [2.604, 2.399, 14.4], [4.277, 2.518, 13.567], [3.941, 9.314, 16.512], [3.072, 0.451, 16.814], [0.622, 8.454, 15.665], [8.572, 7.77, 16.942], [4.122, 6.069, 17.852], [8.094, 3.586, 16.869], [8.997, 3.996, 12.615], [9.541, 4.564, 19.128], [8.526, 9.969, 15.401], [7.117, 5.875, 18.306], [6.85, 0.965, 17.128], [2.278, 7.247, 20.476], [6.96, 2.399, 16.032]]}, "structure_after_r2SCAN": {"cell_angstrom": [10.5, 10.5, 30.0], "elements": "O O O O O O Si O Si Si Si O O O O O Si Si Si O O O O O O Si Si Si O O O Si O O O O Si O O O O Si O O O O Si Si O O Si Si O O Si O O O O O Si Si Si Si O O O Si O O O Si O O Hf O O Hf Hf Hf O O O Hf O O O O Hf O O O Hf O O Hf O O O O Hf O Hf O O Hf O O O O O O Hf Hf Hf O Hf Hf O O O Hf Hf O Hf O O O Hf O Hf O O O O O O O O Hf Hf O O Hf O W O Nb W Nb Nb O O O O O O O O O W W O O O O O O O O O O O Nb", "tags": "010001100100101110101101100111011110100001101111011100001100000110101010222211121121122122122121222111221222211122111111122211121211212121222211111111111111111111111111111111", "positions_angstrom": [[2.609, 7.785, 8.097], [7.444, 5.02, 10.911], [5.663, 5.964, 8.314], [4.306, 8.141, 6.148], [8.296, 1.01, 5.985], [9.508, 6.339, 11.634], [8.852, 0.946, 11.556], [8.242, 5.737, 7.309], [5.286, 4.387, 8.248], [0.234, 8.039, 14.093], [10.488, 8.053, 6.262], [6.395, 3.799, 7.238], [3.326, 3.246, 11.385], [2.153, 3.563, 5.528], [5.308, 3.757, 9.715], [1.359, 9.876, 9.103], [2.348, 4.566, 11.317], [8.825, 5.439, 5.822], [1.298, 8.262, 8.907], [3.838, 4.085, 7.586], [4.552, 1.278, 9.773], [3.038, 6.029, 11.504], [0.274, 1.742, 5.818], [8.069, 2.238, 10.971], [5.56, 9.355, 12.729], [6.728, 1.001, 6.315], [0.624, 3.317, 6.063], [4.012, 9.665, 13.047], [7.955, 7.047, 9.44], [9.735, 0.15, 10.483], [6.477, 1.127, 7.943], [5.633, 0.284, 9.077], [1.233, 4.469, 12.481], [6.481, 10.004, 10.236], [5.535, 2.328, 11.997], [6.797, 8.0, 7.333], [0.567, 3.528, 9.216], [1.538, 8.068, 5.745], [9.853, 0.628, 8.013], [2.889, 5.972, 6.073], [6.051, 10.086, 5.892], [2.21, 7.412, 11.748], [0.945, 1.984, 9.589], [4.785, 4.361, 5.169], [3.662, 0.676, 12.757], [1.688, 4.504, 9.844], [4.687, 2.622, 10.664], [0.272, 0.54, 9.312], [9.567, 6.902, 5.524], [9.65, 3.924, 9.899], [6.784, 9.334, 11.703], [8.064, 6.57, 10.973], [9.976, 4.324, 5.493], [4.895, 9.647, 8.213], [7.15, 6.618, 8.126], [6.222, 2.207, 5.332], [2.926, 4.165, 16.246], [1.316, 7.664, 10.416], [7.487, 4.775, 5.059], [0.604, 3.731, 7.617], [3.409, 4.463, 6.052], [5.507, 8.925, 6.895], [6.265, 3.812, 5.618], [8.526, 3.809, 11.078], [3.144, 8.654, 12.116], [0.049, 7.833, 7.914], [9.894, 1.4, 12.734], [2.859, 7.511, 6.513], [1.267, 7.183, 13.104], [9.984, 9.557, 5.914], [7.917, 10.356, 12.316], [9.77, 0.587, 6.406], [9.084, 3.422, 22.908], [2.091, 8.673, 22.915], [7.334, 10.087, 23.393], [3.834, 1.027, 24.922], [0.31, 6.196, 17.597], [2.184, 2.151, 16.276], [0.531, 6.085, 19.644], [5.586, 2.174, 24.496], [0.532, 0.973, 15.413], [3.842, 9.778, 21.089], [3.84, 8.718, 24.873], [2.041, 3.438, 20.837], [5.83, 8.661, 16.34], [2.087, 5.951, 23.105], [7.337, 6.278, 24.917], [7.319, 4.388, 21.016], [7.336, 4.837, 23.392], [2.087, 3.424, 22.911], [7.35, 9.146, 19.023], [5.589, 3.42, 22.909], [3.836, 10.086, 23.396], [8.53, 1.576, 20.026], [9.086, 8.671, 22.911], [3.966, 5.99, 19.857], [0.338, 6.278, 24.92], [5.585, 0.7, 23.108], [7.336, 1.028, 24.918], [3.578, 2.499, 17.911], [7.595, 9.319, 17.035], [0.654, 8.115, 19.173], [9.085, 2.175, 24.493], [3.838, 3.469, 24.867], [3.789, 9.291, 14.659], [2.088, 7.422, 24.497], [2.087, 0.701, 23.107], [0.336, 1.029, 24.92], [3.838, 6.276, 24.918], [7.414, 9.914, 21.324], [0.417, 4.815, 21.309], [2.978, 8.001, 16.991], [0.336, 10.088, 23.396], [3.837, 4.837, 23.391], [9.961, 4.373, 17.002], [5.719, 7.132, 20.242], [5.425, 2.896, 20.807], [3.744, 0.764, 19.049], [9.588, 9.821, 18.006], [0.542, 2.251, 20.678], [9.087, 6.829, 20.172], [5.587, 7.423, 24.493], [2.086, 2.174, 24.495], [0.336, 8.719, 24.871], [5.766, 9.325, 20.387], [3.935, 4.623, 21.337], [5.663, 1.071, 20.01], [9.086, 0.698, 23.105], [1.889, 9.093, 20.637], [5.585, 8.672, 22.908], [8.979, 10.186, 20.036], [5.136, 4.071, 19.221], [5.587, 5.949, 23.103], [4.684, 9.54, 18.489], [7.334, 8.72, 24.868], [2.234, 4.787, 19.309], [7.336, 3.471, 24.869], [0.676, 2.92, 17.229], [0.333, 3.47, 24.866], [0.336, 4.838, 23.393], [9.087, 7.423, 24.496], [9.087, 5.95, 23.105], [10.64, 9.887, 21.22], [9.35, 3.224, 20.699], [8.347, 1.811, 14.704], [4.298, 4.22, 17.384], [10.279, 4.624, 15.006], [10.194, 5.307, 13.256], [9.725, 0.489, 14.362], [7.432, 6.073, 19.886], [10.445, 8.177, 17.33], [4.548, 4.129, 13.734], [5.705, 3.817, 16.4], [3.546, 2.139, 20.655], [9.55, 6.971, 14.152], [10.489, 9.5, 13.444], [2.007, -0.014, 19.268], [5.521, 1.769, 14.788], [7.273, 7.791, 11.714], [2.729, 2.309, 14.411], [4.381, 2.433, 13.554], [4.075, 9.209, 16.509], [3.249, 0.368, 16.817], [0.762, 8.36, 15.61], [8.762, 7.653, 16.896], [4.284, 5.968, 17.838], [8.218, 3.458, 16.854], [9.009, 3.981, 12.634], [9.686, 4.421, 19.126], [8.679, 9.87, 15.327], [7.34, 5.72, 18.22], [7.006, 0.83, 17.04], [2.471, 7.11, 20.439], [7.093, 2.296, 15.988]]}, "run_times": ["melt and quench of 2 cells with the learned potential PET-MAD, 64 runs (174 atoms): 2,181 to 5,642 s each on 4 vCPUs (AMD EPYC, Intel Xeon).", "r²SCAN relaxation, 128 runs (174 atoms): 111 to 949 s each on 16 vCPUs (AMD EPYC, Intel Xeon).", "HSE06 single point, 4 runs (174 atoms): 442 to 530 s each on 16 vCPUs (AMD EPYC)."]}